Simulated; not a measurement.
{"formula": "MgPdO3", "space_group": "R3c", "property": "surface energy and band edges", "of": {"face": "(0 1 -1 2)", "terminations": ["O, with Mg at 0.34 Å beneath it as cut", "O, with Pd at 0.38 Å beneath it as cut"]}, "method": {"name": "r²SCAN on a slab", "program": "dft"}, "notes": ["The cut breaks 7.2 Mg–O (2.01 Å) and 7.2 Pd–O (2.01 Å) bonds per nm², for the two new faces together.", "The slab's two sides differ, so its energy and stress are their means, and any pair of numbers is in the order of the terminations.", "The slab is bare and stoichiometric. A learned potential (PET-OMat) chose its cut."], "caution": "Some of these results are doubtful; see the notes after them.", "values": {"mean_surface_energy_J_per_m2": null, "ionisation_energy_eV": null, "electron_affinity_eV": null}, "structure": {"cell": {"a": 5.121, "c": 13.665}, "sites": [["Mg", "6a", 0, 0, 0], ["Pd", "6a", 0, 0, 0.2026], ["O", "18b", 0.0372, 0.3626, 0.2724]], "relaxed_in": "r²SCAN", "starting_structure": "a calculated one from the Open Quantum Materials Database", "slab": {"atoms": 50, "thickness_A": 18.6, "surface_cell": {"a": 5.12, "b": 5.43, "gamma": 90.0}}}, "ground_state": {"method": "r²SCAN", "program": "dft", "energy_above_hull_meV_per_atom": 33, "magnetic_order": "none"}, "notes_on_the_results": {"notes": ["As cut, the slab has an electric field inside, from a polar cut or from charge that passes between its sides, and it wasn't relaxed. Another termination of this face needn't have one. Such a field tilts a slab's levels, and makes its energy depend on its thickness. So its figures are unreliable, and none is given as a value.", "The remaining notes are on the crystal's structure and ground state.", "In our tests on compounds of Rh, Ir, Pd, Pt or Au with oxygen or a halogen, so narrow a gap in r²SCAN was typically 45 to 65% narrower than HSE06's, which may itself be too wide."], "on_the_method": {"known_error": "None applies, since it gives no value."}}, "run_times": {"this_property": ["The learned potential PET-OMat, first guess at the structure, which DFT may not use (10 atoms): 11 s on 4 vCPUs (Intel Xeon).", "The learned potential PET-OMat, screening and relaxations of candidate slabs, 5 runs (at most 128 atoms): from 64 s (1 face) to 8.1 min (13 faces) on 16 vCPUs (AMD EPYC), summing to 15 min.", "r²SCAN single point, 28 runs: from 12 s (30 atoms, 16 k-points, cell with vacuum) to 5.9 min (100 atoms, 60 k-points, cell with vacuum) on 16 vCPUs (AMD EPYC), summing to 35 min.", "r²SCAN single point, 7 runs: from 7 s (10 atoms, 108 k-points) to 47 s (40 atoms, 12 k-points, cell with vacuum) on 4 vCPUs (AMD EPYC), summing to 2.4 min.", "r²SCAN relaxation in a fixed cell, 11 runs (cell with vacuum): from 21 s (30 atoms, 12 k-points, 6 steps) to 2.3 min (60 atoms, 40 k-points, 6 steps) on 16 vCPUs (AMD EPYC), summing to 12 min.", "HSE06 single point with band energies (10 atoms, 196 k-points, bands at 1 k-point): 26 s on 16 vCPUs (AMD EPYC).", "r²SCAN single point with band energies, 2 runs (10 atoms, bands at 1 k-point): 6 s (4×4×4 k-mesh) and 7 s (196 k-points) on 4 vCPUs (AMD EPYC).", "r²SCAN single point with band energies, 2 runs (cell with vacuum): 72 s (60 atoms, 24 k-points, bands at 29 k-points) and 3.0 min (50 atoms, 110 k-points, bands at 38 k-points) on 16 vCPUs (AMD EPYC).", "HSE06 single point, 4 runs (cell with vacuum): from 69 s (30 atoms, 16 k-points) to 2.6 min (40 atoms, 12 k-points) on 16 vCPUs (AMD EPYC), summing to 7.0 min.", "Together these used 20 vCPU-hours.", "These runs were for 7 cuts of its faces together."]}}